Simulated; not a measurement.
{"formula": "MnP2O6", "space_group": "C2/c", "property": "Bader charges", "method": {"name": "r²SCAN+U (U = 1.7 eV on Mn), with Bader's analysis of the density", "program": "our DFT code", "known_error": "In our tests on over 100 crystals, our DFT code's and VASP's mean charges of an element differed by 0.01 e in the median, and by about 0.3 e at most, in perchlorates, where our DFT code's match a calculation with all the electrons."}, "notes": ["Sites are numbered by element in the order of the structure's list, and are given only where an element's atoms differ by 0.05 e or more.", "A Bader charge is not an oxidation state: in a salt it's usually smaller, and in an alloy it also counts how the atoms share the space.", "Our own script averages the atoms' charges, and gives any maximum of the density on a bond between two like atoms of a non-metal or metalloid to those atoms.", "The remaining notes are on the crystal's structure and ground state.", "A crystal with this formula and space group has been made, but this one began from another, predicted structure, and needn't have the same arrangement of atoms.", "In our tests on oxides of divalent Mn or Ni, the gap in r²SCAN with a U was mostly too narrow, by up to 1.8 eV.", "r²SCAN+U can choose the wrong magnetic order, or give one to a crystal that really has none."], "structure": {"cell": {"a": 10.005, "b": 9.15, "c": 4.985, "beta": 106.95}, "sites": [["Mn", "4e", 0, 0.122, 0.25], ["P", "8f", 0.2146, 0.4128, 0.2371], ["O", "8f", 0.1293, 0.0707, 0.6691], ["O", "8f", 0.1508, 0.4964, 0.4551], ["O", "8f", 0.1531, 0.2643, 0.1956]], "relaxed_in": "r²SCAN+U (U = 1.7 eV on Mn)", "starting_structure": "a calculated one from the Alexandria database"}, "values": {"mean_charges_e": {"Mn": 1.64, "P": 3.88, "O": -1.57}, "charges_of_unlike_sites_e": {"O1": -1.56, "O2": -1.6, "O3": -1.55}, "mean_basin_volumes_Å3": {"Mn": 10.2, "P": 2.8, "O": 15.3}}, "ground_state": {"method": "r²SCAN+U", "program": "our DFT code", "energy_above_hull_meV_per_atom": 0, "magnetic_order": "antiferromagnetic"}, "run_times": {"this_property": ["Our DFT code, r²SCAN+U single point with Bader charges (36 atoms, 96 k-points, spin-polarised): 45 s on 16 vCPUs (AMD EPYC)."]}}